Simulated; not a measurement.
{"formula": "C8H6O2N2S4", "space_group": "P-1", "property": "band gap under pressure", "method": {"name": "r²SCAN+rVV10, from cells of slightly less and more volume with the shape and atoms relaxed, at 0 K", "program": "dft", "known_error": "In our tests of r²SCAN on nine mostly stiff crystals without moments, the gap's dE/d ln V was on average 1.0 eV from the measured one and its dE/dP 7 meV per GPa, though a soft crystal's error per GPa can be many times that."}, "notes": ["Its molecules, chains or layers are only weakly bound to one another, so the modulus, and any slope per GPa, is rough."], "caution": "The crystal's structure or ground state is in some doubt; see the notes after the results.", "structure": {"cell": {"a": 4.685, "b": 5.493, "c": 10.492, "alpha": 82.37, "beta": 82.49, "gamma": 86.12}, "sites": [["C", "2i", 0.0401, 0.2569, 0.3576], ["C", "2i", 0.0844, 0.0271, 0.443], ["C", "2i", 0.2507, 0.4734, 0.1473], ["C", "2i", 0.4417, 0.0717, 0.2451], ["H", "2i", 0.0678, 0.5984, 0.1724], ["H", "2i", 0.2319, 0.4042, 0.0562], ["H", "2i", 0.4513, 0.5674, 0.1384], ["O", "2i", 0.1526, 0.5873, 0.6226], ["N", "2i", 0.2494, 0.269, 0.2505], ["S", "2i", 0.2944, 0.9628, 0.8715], ["S", "2i", 0.372, 0.8482, 0.3798]], "relaxed_in": "r²SCAN+rVV10", "starting_structure": "a measured one from the Crystallography Open Database"}, "values": {"gap_slope_with_pressure_meV_per_GPa": -175, "gap_slope_with_log_volume_eV": 2.32, "least_direct_gap_slope_with_log_volume_eV": 2.2, "hydrostatic_bulk_modulus_GPa": 13.2}, "ground_state": {"method": "r²SCAN+rVV10", "program": "dft", "energy_above_hull_meV_per_atom": 214, "band_gap_eV": 1.24, "magnetic_order": "none"}, "notes_on_the_results": {"notes": ["With 2% less and more volume (steps of 0.02 in ln V), and the shape and atoms relaxed, the pressure changes by +0.29 and −0.24 GPa, which is a bulk modulus of 13.2 GPa. Each 1% of volume changes a by 0.30%, b by 0.22% and c by 0.56%, and the angles too.", "The r²SCAN+rVV10 gap changes by −46 meV when squeezed and by +47 meV when stretched, so dE/d ln V is 2.32 eV and dE/dP is −175.2 meV per GPa.", "The least direct gap changes by −43 meV when squeezed and by +44 meV when stretched, so its dE/d ln V is 2.20 eV and its dE/dP is −166.1 meV per GPa.", "The remaining notes are on the crystal's structure and ground state.", "Its volume ends 6% smaller than in the measured structure from which it began. The calculation leaves out thermal and zero-point expansion.", "In our tests on crystals of molecules, so narrow a gap in r²SCAN+rVV10 was typically 25 to 40% narrower than HSE06's, which may itself be too narrow."]}, "run_times": {"this_property": ["r²SCAN+rVV10 relaxation in a fixed cell, 11 runs (22 atoms, 144 k-points): from 25 s (4 steps) to 60 s (8 steps) on 16 vCPUs (Intel Xeon), summing to 6.7 min.", "r²SCAN+rVV10 single point with band energies, 3 runs (22 atoms, 40 k-points, bands at 61 k-points): 8 to 11 s each on 16 vCPUs (Intel Xeon), summing to 29 s.", "Together these used 1.9 vCPU-hours."]}}